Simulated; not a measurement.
{"formula": "BaFeN2", "space_group": "Cmce", "property": "orbital make-up of the electronic states", "method": {"name": "r²SCAN, with Löwdin's projections of the states", "program": "our DFT code", "known_error": "In our tests on 61 crystals, our DFT code and VASP agreed within 0.05 eV on a centre and 1 point on a share nine times in ten, but another choice of orbitals often changes a share by 10 to 60% of itself, and typically moves a centre by 0.1 eV, or by 0.3 for an early metal's d and 0.7 for a metal's p."}, "notes": ["Our DFT code projects the states on free atoms' orbitals, made orthogonal by Löwdin's method, and our own script averages over energy, so counts and shares are approximate.", "A shell's centre is the mean energy of the middle 80% of its filled states, over all its element's atoms, and its marks are the means around their 10% and 90% points. Its count includes its share of the bonds, so a formally empty shell has one too.", "What a shell has below the lowest energy that is counted, as in the 2s bands of N, O and F, is left out, so its count can be short.", "Energies are from the valence-band top, and states are counted down to −12 eV, or −17 for Ba 5p. A shell may have gaps between its marks, so its centre is a mean and needn't be a level. Weight in a distant band can pull a mark far out, and the centre too.", "The shares of the highest filled and the lowest empty state are means over any states that are degenerate with them. Those within 0.3 eV can differ, since a flatter band nearby can outweigh that state.", "The rest of the states lies in shells that aren't named, such as most elements' outer s, or in no orbital, as between the atoms. Most metals' empty p shells aren't projected on, so their neighbours' counts and shares take in part of that weight.", "The empty d shell of Ba is projected on for the shares, and not for the counts.", "The d shell of Ba is wide enough to take in part of the neighbours' states, so its weight in the filled states can be too high.", "These states are calculated without spin–orbit coupling, which would split Ba 5p.", "The remaining notes are on the crystal's structure and ground state.", "r²SCAN can choose the wrong magnetic order, or give one to a crystal that really has none."], "caution": "The crystal's structure or ground state is in some doubt; see the notes after the results.", "structure": {"cell": {"a": 5.784, "b": 11.34, "c": 7.709}, "sites": [["Ba", "8f", 0, 0.1609, 0.0619], ["Fe", "8f", 0, 0.0508, 0.6353], ["N", "8e", 0.25, 0.4002, 0.25], ["N", "8f", 0, 0.1092, 0.4111]], "relaxed_in": "r²SCAN", "starting_structure": "a calculated one, made by putting other elements into a structure from the Materials Project or the Crystallography Open Database and relaxing it with the learned potential PET-OMat"}, "values": {"filled_shells": {"Ba 5p": {"electrons_per_atom": 5.9, "centre_eV": -13.04, "lower_mark_eV": -14.3, "upper_mark_eV": -12.3}, "Fe 3d": {"electrons_per_atom": 6.2, "centre_eV": -3.58, "lower_mark_eV": -5.7, "upper_mark_eV": -0.7}, "N 2p": {"electrons_per_atom": 4.3, "centre_eV": -3.62, "lower_mark_eV": -5.5, "upper_mark_eV": -0.9}}, "shares_within_0.3_eV_of_the_valence_band_top_percent": {"N 2p": 49, "Fe 3d": 41, "Ba 5d": 5, "the rest": 5}, "shares_within_0.3_eV_of_the_conduction_band_bottom_percent": {"Fe 3d": 57, "N 2p": 27, "Ba 5d": 9, "the rest": 6}, "shares_of_the_highest_filled_state_percent": {"N 2p": 51, "Fe 3d": 40, "Ba 5d": 4, "the rest": 5}, "shares_of_the_lowest_empty_state_percent": {"Fe 3d": 50, "N 2p": 27, "Ba 5d": 18, "the rest": 6}}, "ground_state": {"method": "r²SCAN", "program": "our DFT code", "energy_above_hull_meV_per_atom": 0, "magnetic_order": "antiferromagnetic"}, "notes_on_the_results": {"notes": ["The highest energy at which Ba 5p holds most of the states is −12.33 eV, and the next band begins 6.25 eV above that.", "The remaining notes are on the crystal's structure and ground state.", "Learned potentials relaxed some other structures of this formula and put them higher, and DFT didn't calculate them, so one may still be lower.", "In its magnetic order, a distortion shifts atoms by up to 0.06 Å, which is averaged out in the structure that is given.", "Without a U, the gap in r²SCAN of a compound with moments on an open d shell can be several times too narrow."]}, "run_times": {"this_property": ["Our DFT code, r²SCAN single point with density of states, 2 runs (16 atoms, 144 k-points, 968-point k-mesh for the density of states, spin-polarised): 3.2 min each on 16 vCPUs (AMD EPYC).", "Of these, the runs added for the analysis of the shells (methods run: r²SCAN) used 51 vCPU-minutes.", "Of these, the runs added for the analysis of the band edges (methods run: r²SCAN) used 51 vCPU-minutes.", "A calculation may also rest on runs that weren't added for it."]}}